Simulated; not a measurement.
{"formula": "KCuZnF6", "space_group": "Imma", "property": "magnetic ground state among collinear orders", "method": {"name": "r²SCAN", "program": "dft", "known_error": "On insulators without a U in our tests, it told rightly whether a magnet has a net moment or is an antiferromagnet in 124 of 135, missed measured ordered moments by 0.4 μB on average, and gave an order to 9 of 22 that really have none. Its competing phases and elements may have used any of our builds. Put on one zero, their energies agreed within 0.13 meV per atom in nine of ten, but about one magnetic run in fifty ended in another state."}, "notes": ["The moments are spins alone, and a site's is that within a sphere whose radius is about 0.4 of its atom's shortest bond.", "A label such as F3 counts that element's sites, in the structure's order."], "caution": "Some of these results are doubtful; see the notes after them.", "structure": {"cell": {"a": 7.066, "b": 7.193, "c": 10.226}, "sites": [["K", "4e", 0, 0.25, 0.603], ["Cu", "4a", 0, 0, 0], ["Zn", "4c", 0.25, 0.25, 0.25], ["F", "4e", 0, 0.25, 0.3327], ["F", "4e", 0, 0.25, 0.9453], ["F", "16j", 0.1922, 0.0405, 0.1236]], "relaxed_in": "r²SCAN", "starting_structure": "a calculated one from the Alexandria database"}, "values": {"magnetic_order": "antiferromagnetic", "kind_of_order_is_decided_in_this_method": true, "net_moment_μB_per_formula_unit": 0.0, "site_moments_μB": {"Cu": [1.17, -1.17], "F3": [0.12, -0.12]}, "list_of_orders": [{"order": "the ground state's order (spins opposed in all of the Cu–Cu pairs at 3.58 Å, none at 6.23 Å and none at 7.09 Å)", "energy_meV_per_magnetic_atom": -71}, {"order": "spins opposed in all of the Cu–Cu pairs at 3.58 Å, half at 6.23 Å and all at 7.09 Å", "energy_meV_per_magnetic_atom": -70}, {"order": "spins opposed in all of the Cu–Cu pairs at 3.58 Å, all at 6.23 Å and none at 7.09 Å", "energy_meV_per_magnetic_atom": -69}, {"order": "spins opposed in half of the Cu–Cu pairs at 3.58 Å, half at 6.23 Å and none at 7.09 Å", "energy_meV_per_magnetic_atom": -39}, {"order": "parallel spins", "energy_meV_per_magnetic_atom": 0}]}, "ground_state": {"method": "r²SCAN", "program": "dft", "energy_above_hull_meV_per_atom": 9}, "notes_on_the_results": {"notes": ["By their coarse meshes of k-points, the list's energies can be several meV off.", "Spins are opposed in all of the Cu–Cu pairs at 3.60 Å. The spins form alternating (010) layers, 3.6 Å apart. The pairs that F bridges at over 140° are Cu–F–Cu at 3.60 Å (145°), all opposed.", "This is the lowest state found from 11 collinear starts. The list's distances and energies, per Cu, are from rougher runs with fewer k-points, on the structure relaxed from parallel spins. With the two compared states relaxed and with the full k-points, this state lies 81 meV per Cu below parallel spins. The list leaves out further states, from −38 up.", "Without a U, the gap in r²SCAN of a compound with moments on an open d shell can be several times too narrow."]}}